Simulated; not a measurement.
{"step": "AlCl4* → AlCl3* + Cl*", "face": "IrAl(110)", "about": "Part of a network of reactions for the thermal atomic layer deposition of IrAl on itself. The slab was cut from the crystal at rev-vdW-DF2's lattice (a = 3.006 Å), and is 6.5 Å thick, with its lowest 50% of atoms held and Al and Ir outermost. In rev-vdW-DF2 it had the lowest surface energy, by only 1 to 3%, of 8 endings of 5 low-index faces that aren't polar, each in its smallest cell, at chemical potentials midway between those of the film's equilibria with its two neighbouring solids. In rev-vdW-DF2's tests of this slab with Cl, CO and an adatom, a finer k-mesh than the energies' moved an energy of adsorption by up to 0.04 eV (2.2%), a wider cell (where the site was the same) by 0.02 eV (1.0%), and more held layers by 0.08 eV (4.1%), where the percentages are of those energies' mean size.", "method": "Plane-wave PAW DFT in our DFT code. rev-vdW-DF2 made the structures and vibrations, from starts that learned potentials proposed, and r²SCAN+rVV10, optB88-vdW and RPBE are single points on those structures. optB88-vdW is close kin to rev-vdW-DF2, so their agreement shows little, and RPBE has no dispersion, so it binds large fragments too weakly. A star marks what is adsorbed. Each fragment is alone in its cell on a clean face, where a film that grows is crowded and rough. Energies are electronic, with no zero-point energy unless they say so. The slab is Al32Ir32, with its lowest 32 atoms held, in a cell of 1.02 nm² by 25 Å, with a dipole correction. Its k-mesh is 2×2 shifted for structures and 3×3 for energies, which are extrapolated from a Gaussian smearing of 0.2 eV. Each energy had a search for lower electronic states. rev-vdW-DF2's also tested for a magnet, and the other methods have spin only where it found one. Wavenumbers are with the slab held still, so by the reduced mass the stretch of a bond to one of its atoms is too low, by up to about half where that atom is much the lighter. Reactants and products are each at their lowest found, and apart, from runs that aren't among those timed here. For a metal complex that any cycle doses, a whole silane, H2, O2, O3 and N2O, that is only among the forms in which it lands from the gas. Atoms count as bonded within 1.22 times the sum of their covalent radii plus 0.1 Å, and hollows of different stacking aren't told apart.", "search": "The learned potential PET-MAD began 18 scans and 40 guesses with the bonds half made, and refined the lowest, which it also tried at 24 other places. Another learned potential climbed from 32 copies of the lowest tops. DFT tried 3 of the lowest paths, and a lower one may exist. Moves between sites and conformers are taken to be faster than the step. One calculator jumped between all these structures, which is the likely cause of any warning on its trajectory's energy.", "known_errors": ["Against 15 barriers of small molecules on Ru, Rh, Ir and NiAl, derived from measurements (three are those of functionals that match molecular beams, one of them RPBE), the mean absolute error was 0.41 eV (46% of the mean size) in rev-vdW-DF2, 0.50 (55%) in r²SCAN+rVV10, 0.35 (39%) in optB88-vdW and 0.16 (18%) in RPBE. On average rev-vdW-DF2 put the 7 from the gas 0.56 eV (77%) too low, the 5 splittings on the surface 0.29 eV (31%) too low and the 3 recombinations 0.28 eV (22%) too high. In rev-vdW-DF2, 29 differences between them of over 0.2 eV (0.87 on average) were 58% off, and 86% had the right sign. So rev-vdW-DF2 missed our pass mark (0.2 eV and 25%, with differences under 50% off and 85% right in sign). RPBE met it. Trends between faces are barely tested. No measured case had a halogen, a precursor or a large ligand, or was on Mo or a silicide.", "In all 26 whole reactions that were checked against tabulated enthalpies (of metal halides, carbonyls and RuO₄), all four methods put the way from the gaseous precursor to the film too far uphill, by a mean 1.6 to 1.9 eV a molecule (47% to 57% of the mean size). Their spread doesn't show this error, and how it's shared among the steps is unknown.", "A random 162 steps were searched again on PET-MAD alone, about three times as hard and from another seed. In rev-vdW-DF2 its top was over 0.1 eV lower (about 14% of a typical barrier) in 24, and that much higher in 11. Only 10 of the lower ones were converged saddles that lead to the products, and those were at most 0.5 eV lower.", "As a test of the program alone, VASP made r²SCAN+rVV10 single points on the same structures for 1099 steps of smaller fragments without spin. Its barriers differed from our DFT code's by a mean 0.004 eV (0.6% of their mean size), and by at most 0.03."], "outcome": "The top is a saddle that was converged on DFT's forces, with a negative curvature along its mode. DFT relaxations from its two sides gave the structures before and after it. Those could stop at 0.05 eV/Å, so either may be a shelf and no true minimum.", "top_above_the_reactants_eV": {"r²SCAN+rVV10": 0.23, "optB88-vdW": 0.32, "RPBE": 0.48}, "reaction_energy_eV": {"rev-vdW-DF2": -0.56, "r²SCAN+rVV10": -0.54, "optB88-vdW": -0.49, "RPBE": -0.47, "range": "0.09 eV, 17% of their mean size (0.07 eV without RPBE)", "signs": "agree"}, "rates": {"about": "By transition-state theory, at kT/h over the highest in free energy of the top and the two sides, with no tunnelling, diffusion or count of equivalent paths. Where two fragments meet, a constant is per site, and is to be multiplied by both coverages. The adsorbate's atoms vibrate harmonically on a rigid slab, with imaginary modes and those under 50 cm⁻¹ raised to that, which understates the entropy of what is loosely bound.", "°C": [200, 300, 400], "forward": {"rev-vdW-DF2_zero_point_change_to_the_top_eV": -0.03, "rev-vdW-DF2_prefactor_over_the_top_at_300_°C_per_s": "2.6e+12", "log10_rate_constant_per_s": {"rev-vdW-DF2": [10.3, 10.7, 11.0], "r²SCAN+rVV10": [10.2, 10.6, 10.9], "optB88-vdW": [9.3, 9.8, 10.3], "RPBE": [7.6, 8.4, 9.1], "range": [2.7, 2.3, 1.9], "range_without_RPBE": [1.0, 0.9, 0.7]}}, "backward": {"rev-vdW-DF2_zero_point_change_to_the_top_eV": -0.01, "rev-vdW-DF2_prefactor_over_the_top_at_300_°C_per_s": "1.9e+12", "log10_rate_constant_per_s": {"rev-vdW-DF2": [4.0, 5.5, 6.5], "r²SCAN+rVV10": [4.2, 5.6, 6.6], "optB88-vdW": [3.7, 5.2, 6.3], "RPBE": [2.3, 4.0, 5.3], "range": [1.9, 1.6, 1.3], "range_without_RPBE": [0.5, 0.4, 0.3]}}}, "in_rev-vdW-DF2": {"apart": {"AlCl4*": "Cl to 1 Ir (×2); Cl to 1 Al", "AlCl3*": "Al to 1 Al and 1 Ir; Cl to 1 Ir; Cl to 1 Al", "Cl*": "Cl to 2 Al and 1 Ir"}, "along_the_path": {"before": {"eV_against_the_top_on_the_structures_mesh": -0.03, "parting_Al1–Cl4_Å": 2.76, "bonded": "Al to 1 Al and 1 Ir; Cl to 1 Ir (×2); Cl to 2 Al and 1 Ir"}, "top": {"eV_against_the_top_on_the_structures_mesh": 0.0, "parting_Al1–Cl4_Å": 3.0, "bonded": "Al to 2 Al and 1 Ir; Cl to 1 Ir (×2); Cl to 2 Al"}, "after": {"eV_against_the_top_on_the_structures_mesh": -0.72, "parting_Al1–Cl4_Å": 3.56, "bonded": "Al to 1 Al and 1 Ir; Cl to 1 Ir; Cl to 1 Al and 1 Ir (×2)"}}, "at_the_top": {"bonds_to_the_slab_Å": {"Al1–Ir(s)": [2.5], "Al1–Al(s)": [2.9, 3.17], "Cl3–Ir(s)": [2.62], "Cl4–Al(s)": [2.44, 2.52], "Cl5–Ir(s)": [2.53]}, "own_bonds_Å": {"Al1–Cl2": 2.11, "Al1–Cl3": 2.29, "Al1–Cl5": 2.35}, "bader_charge_e": -0.62, "bader_charges_e": {"Al1": 2.21, "Cl2": -0.78, "Cl3": -0.67, "Cl4": -0.71, "Cl5": -0.66}, "work_function_eV": {"clean": 5.22, "with_it": 5.57}, "d_band_centre_of_the_bonded_atoms_when_clean_eV": -1.69, "largest_move_of_a_slab_atom_Å": 0.25, "wavenumbers_cm-1": "74i 47 54 81 86 96 125 126 155 184 205 227 291 323 527", "structure_Å": "Al1 0.00 0.00 2.15; Cl2 -0.89 -0.61 3.97; Cl3 0.88 2.11 2.37; Cl4 -2.60 1.47 1.87; Cl5 1.85 -1.44 2.16; Al(s) 1.62 0.33 -0.23; Al(s) -0.26 -2.22 -0.08; Ir(s) -0.97 0.24 -0.14; Ir(s) 0.62 2.76 -0.15; Al(s) -3.71 0.25 -0.04; Al(s) -1.96 2.84 -0.04; Ir(s) 2.46 -2.15 -0.20"}}, "run_times": ["a search for a fragment's poses with the learned potential PET-MAD (69 atoms): 353 s on 16 vCPUs (Intel Xeon).", "a search for a step's saddles with the learned potential PET-MAD (69 atoms): 828 s on 16 vCPUs (AMD EPYC).", "rev-vdW-DF2 search for a saddle and its ends in our DFT code, with the learned potential PET-MAD choosing the steps, 2 runs (69 atoms): 242 to 1,231 s each on 16 vCPUs (AMD EPYC).", "rev-vdW-DF2 relaxation of a slab in our DFT code (64 atoms): 18 s on 16 vCPUs (AMD EPYC).", "rev-vdW-DF2 single point on a slab in our DFT code, with a search for lower electronic states, 3 runs (64 to 69 atoms): 13 to 165 s each on 16 vCPUs (AMD EPYC).", "r²SCAN+rVV10 single point on a slab in our DFT code, with a search for lower electronic states, 2 runs (64 to 69 atoms): 79 to 96 s each on 16 vCPUs (AMD EPYC).", "optB88-vdW single point on a slab in our DFT code, with a search for lower electronic states, 2 runs (64 to 69 atoms): 30 s each on 16 vCPUs (AMD EPYC).", "RPBE single point on a slab in our DFT code, with a search for lower electronic states, 2 runs (64 to 69 atoms): 19 to 21 s each on 16 vCPUs (AMD EPYC).", "searches for saddles and their ends with a learned potential, and not DFT (69 atoms): 12 s on one shared H100.", "rev-vdW-DF2 force constants of an adsorbate by finite differences in our DFT code (69 atoms): 358 s on 16 vCPUs (AMD EPYC)."]}